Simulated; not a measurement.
{"formula": "C5H9DyN2O8", "space_group": "C222_1", "property": "second-order optical susceptibility", "method": {"name": "r²SCAN perturbation theory to third order, for the electrons at low frequency with the ions held, on the structure from r²SCAN+rVV10", "program": "Our DFT code, with our own scripts for the figures over directions", "known_error": "In our tests on 17 crystals with gaps over 1.5 eV in r²SCAN, a main entry was typically 15% from the one measured with infrared light and at worst 3 times it, in NaNO₂, and small entries were far rougher."}, "notes": ["The response has local fields but no excitons, and keeps r²SCAN's own gap, which is about 5.1 eV on its k-mesh, though a mesh can miss the band edges.", "d is half of χ⁽²⁾, in Voigt's notation with x, y and z along a, b and c. Symmetry, and Kleinman's at low frequency, gives the entries that aren't listed, and all change sign in the inverted crystal.", "A powder's d is Kurtz and Perry's root mean square over orientations, which ignores phase matching. The largest d is a size, without its sign.", "The groups that contain hydrogen are held in one orientation here. In a real crystal such groups often turn or are disordered, which can average their share of the effect away.", "The tests that give the known error had no compound of Dy.", "The remaining notes are on the crystal's structure and ground state.", "Dy is calculated as trivalent, with its 4f electrons held in the core, so their moment and levels are left out. Its PAW file is pslibrary's, regenerated with an added f projector that was set by agreement with VASP.", "The gap in r²SCAN+rVV10 is usually too narrow, but the 4f levels that are left out, above all Pr's and Tb's, can really lie inside a wide gap, and make the real one narrower still."], "structure": {"cell": {"a": 6.61, "b": 18.393, "c": 8.362}, "sites": [["N", "8c", 0.1403, 0.0603, 0.3335], ["H", "4a", 0.2559, 0, 0], ["H", "4b", 0, 0.1525, 0.25], ["H", "4b", 0, 0.813, 0.25], ["H", "8c", 0.1588, 0.0052, 0.3276], ["H", "8c", 0.1953, 0.2099, 0.0505], ["H", "8c", 0.2373, 0.0911, 0.3999], ["Dy", "4b", 0, 0.3568, 0.25], ["C", "4a", 0.4229, 0, 0], ["C", "4b", 0, 0.0933, 0.25], ["C", "4b", 0, 0.8728, 0.25], ["C", "8c", 0.2295, 0.2564, 0.9712], ["O", "8c", 0.0137, 0.4494, 0.0699], ["O", "8c", 0.1654, 0.0953, 0.7738], ["O", "8c", 0.1745, 0.3183, 0.0166], ["O", "8c", 0.1789, 0.256, 0.3426]], "relaxed_in": "r²SCAN+rVV10", "starting_structure": "a measured one from the Crystallography Open Database"}, "values": {"powder_d_pm_per_V": 0.25, "largest_d_with_pump_and_harmonic_polarised_alike_pm_per_V": 0.34, "light_polarised_for_that_d": "at θ = 55° from z and φ = 45° from x", "d_pm_per_V": {"d14": -0.29}, "refractive_indices_for_light_polarised": {"along a": 1.576, "along b": 1.614, "along c": 1.54}, "miller_ratio_pm_per_V": 0.075}, "ground_state": {"method": "r²SCAN+rVV10", "program": "our DFT code", "energy_above_hull_meV_per_atom": 125, "magnetic_order_without_4f_moments": "none"}, "notes_on_the_results": {"notes": ["Miller's ratio is the powder's d over the cube of the mean linear susceptibility. The run bounds its own numerical error at 0.01 pm/V in an entry of d."]}, "run_times": {"this_property": ["Our DFT code, r²SCAN DFPT Raman tensors and χ⁽²⁾ with their ground state (50 atoms, 6 k-points, 96-point k-mesh for the field's response in a reduced basis): 14 min on 16 vCPUs (AMD EPYC)."]}}